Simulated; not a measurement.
{"formula": "FeCo2Pt3", "space_group": "Cmmm", "property": "plasma frequency and Fermi velocity", "method": {"name": "r²SCAN", "program": "The DFT code and BoltzTraP2 26.3.1", "known_error": "In our tests on 28 metals, its plasma frequencies missed the measured ones by 13% in the median and were mostly too high, most of all in the magnets Fe and FeSn, at 1.7 and 2.6 times the measured."}, "notes": ["BoltzTraP2 interpolated the bands from 4113 irreducible k-points. The sums over the Fermi surface are at 300 K, without spin–orbit coupling. The plasma frequency is Drude's, unscreened. All electrons are taken to have one mean free path λ, which isn't calculated. Correlations that make electrons heavier are left out.", "These are the figures of the magnetic order that is given, and can change much with that order.", "The remaining notes are on the crystal's structure and ground state.", "r²SCAN puts the magnetic metals Cr, Fe and Co too low in energy beside many of their compounds, so one that has been made can seem unstable, most of all where that element is among its competing phases.", "r²SCAN can give a metal moments that are too large, or that the real one lacks, and can choose the wrong order."], "values": {"plasma_frequency_eV": 5.71, "rms_fermi_velocity_1e5_m_per_s": 5.57, "resistivity_times_mean_free_path_1e-16_ohm_m2": 12.0, "lowest_plasma_frequency_eV": 5.43, "highest_plasma_frequency_eV": 5.96, "resistivity_times_mean_free_path_along_best_axis_1e-16_ohm_m2": 10.5, "resistivity_times_mean_free_path_along_worst_axis_1e-16_ohm_m2": 14.5, "spin_polarisation_of_current_percent": 77}, "structure": {"cell": {"a": 3.864, "b": 11.386, "c": 7.427}, "sites": [["Fe", "4i", 0, 0.3445, 0], ["Co", "2a", 0, 0, 0], ["Co", "2d", 0, 0, 0.5], ["Co", "4j", 0, 0.3264, 0.5], ["Pt", "4l", 0, 0.5, 0.26], ["Pt", "8n", 0, 0.1669, 0.2446]], "relaxed_in": "r²SCAN", "starting_structure": "a calculated one from the Alexandria database"}, "ground_state": {"method": "r²SCAN", "program": "dft", "energy_above_hull_meV_per_atom": 20, "magnetic_order": "ferromagnetic"}, "notes_on_the_results": {"notes": ["The plasma frequency is 5.96 eV along a, 5.73 along b and 5.43 along c, with a root mean square of 5.71.", "The resistivity times λ is 10.5 × 10⁻¹⁶ Ω m² along a, 11.6 along b and 14.5 along c, with a harmonic mean of 12.0.", "The mean plasma frequency is 5.37 eV for the majority spin and 1.95 eV for the minority spin, which add in squares. In these sums the two spins have 0.14 and 0.41 states per eV and atom, with root-mean-square velocities of 10.5 and 2.19 × 10⁵ m/s. With one relaxation time, the current's spin polarisation is 77%, in favour of the majority spin."]}, "run_times": {"this_property": ["r²SCAN single point with band energies, 30 runs (12 atoms, 540 k-points, spin-polarised): from 22 s (bands at 88 k-points) to 1.8 min (bands at 276 k-points) on 16 vCPUs, summing to 31 min.", "BoltzTraP2, band interpolation and Boltzmann transport, 4 runs (12 atoms): from 35 s (19 bands, 228 irreducible k-points) to 50 s (19 bands, 1,463 irreducible k-points) on 4 vCPUs, summing to 2.8 min.", "BoltzTraP2, band interpolation and Boltzmann transport (12 atoms, 19 bands, 4,113 irreducible k-points): 77 s on 32 vCPUs (AMD EPYC).", "Together these used 9.2 vCPU-hours."]}}